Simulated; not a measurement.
{"formula": "C22H12S2", "space_group": "P1", "property": "electric field gradients and quadrupole couplings", "method": {"name": "r²SCAN+rVV10", "program": "dft", "known_error": "In our tests on 74 crystals, 83 quadrupole couplings of various elements lay typically 10% from the measured ones, and within 25% four times in five, though small ones can be far off."}, "notes": ["The gradients are for atoms at rest. Vzz is the tensor's principal value of largest size. A coupling is the size of eQVzz/h, for the isotope's tabulated quadrupole moment Q (Stone, IAEA, INDC(NDS)-0833, 2021). A site's number counts its element's sites in the structure's order.", "Our tests had no ²H. Where water or a CH₃, NH₃ or NH₄ group turns, a measured coupling is an average, and can be far smaller."], "caution": "Some of these results are doubtful; see the notes after them.", "structure": {"cell": {"a": 6.137, "b": 7.416, "c": 16.067, "alpha": 91, "beta": 92.36, "gamma": 90.12}, "sites": [["C", "1a", 0, 0, 0], ["C", "1a", -0.0013, 0.3882, 0.3523], ["C", "1a", 0.061, 0.4922, 0.9915], ["C", "1a", 0.0816, 0.4528, 0.9067], ["C", "1a", 0.1235, 0.9746, 0.2273], ["C", "1a", 0.1361, 0.3658, 0.493], ["C", "1a", 0.1434, 0.3914, 0.6469], ["C", "1a", 0.1476, 0.3909, 0.7357], ["C", "1a", 0.1476, 0.0103, 0.145], ["C", "1a", 0.1648, 0.3373, 0.4082], ["C", "1a", 0.2103, 0.4965, 0.1363], ["C", "1a", 0.2268, 0.4528, 0.0502], ["C", "1a", 0.2798, 0.3693, 0.8792], ["C", "1a", 0.3074, 0.3389, 0.793], ["C", "1a", 0.3104, 0.8253, 0.5276], ["C", "1a", 0.3432, 0.8394, 0.4433], ["C", "1a", 0.3763, 0.4562, 0.1923], ["C", "1a", 0.4229, 0.3668, 0.0231], ["C", "1a", 0.4437, 0.3267, 0.9387], ["C", "1a", 0.4652, 0.8295, 0.9093], ["C", "1a", 0.4726, 0.8874, 0.5851], ["C", "1a", 0.4774, 0.8958, 0.6736], ["C", "1a", 0.4896, 0.8668, 0.8272], ["C", "1a", 0.5351, 0.9165, 0.4151], ["C", "1a", 0.5675, 0.3685, 0.1659], ["C", "1a", 0.5904, 0.3256, 0.0836], ["C", "1a", 0.6194, 0.8334, 0.0526], ["C", "1a", 0.6367, 0.872, 0.9683], ["C", "1a", 0.6699, 0.9576, 0.5556], ["C", "1a", 0.6701, 0.9617, 0.7096], ["C", "1a", 0.6863, 0.9481, 0.7984], ["C", "1a", 0.7002, 0.9757, 0.4707], ["C", "1a", 0.7682, 0.841, 0.1973], ["C", "1a", 0.778, 0.4973, 0.4643], ["C", "1a", 0.7859, 0.8769, 0.1112], ["C", "1a", 0.808, 0.4692, 0.3803], ["C", "1a", 0.8333, 0.9566, 0.9408], ["C", "1a", 0.8527, 0.9936, 0.8552], ["C", "1a", 0.9148, 0.4978, 0.8472], ["C", "1a", 0.9322, 0.8882, 0.2537], ["C", "1a", 0.9417, 0.4442, 0.5221], ["C", "1a", 0.9473, 0.4667, 0.7645], ["C", "1a", 0.9522, 0.4559, 0.6105], ["C", "1a", 0.9812, 0.9628, 0.0842], ["H", "1a", 0.018, 0.3651, 0.2863], ["H", "1a", 0.064, 0.5637, 0.1564], ["H", "1a", 0.1469, 0.0653, 0.9799], ["H", "1a", 0.1609, 0.7678, 0.5495], ["H", "1a", 0.2503, 0.0137, 0.2731], ["H", "1a", 0.2194, 0.7893, 0.3986], ["H", "1a", 0.2936, 0.0764, 0.1249], ["H", "1a", 0.3131, 0.2757, 0.3868], ["H", "1a", 0.3182, 0.7661, 0.9303], ["H", "1a", 0.361, 0.4911, 0.2577], ["H", "1a", 0.4586, 0.2804, 0.7726], ["H", "1a", 0.4722, 0.769, 0.073], ["H", "1a", 0.5567, 0.9291, 0.3489], ["H", "1a", 0.5921, 0.263, 0.9184], ["H", "1a", 0.621, 0.7752, 0.2168], ["H", "1a", 0.6307, 0.5603, 0.4857], ["H", "1a", 0.6956, 0.3338, 0.2113], ["H", "1a", 0.6829, 0.5117, 0.3353], ["H", "1a", 0.7364, 0.2592, 0.0631], ["H", "1a", 0.766, 0.5598, 0.8679], ["H", "1a", 0.8486, 0.0352, 0.4488], ["H", "1a", 0.9166, 0.8596, 0.3192], ["H", "1a", 0.9133, 0.5572, 0.0117], ["H", "1a", 1.0007, 0.0568, 0.8348], ["S", "1a", 0.2979, 0.82, 0.7459], ["S", "1a", 0.3224, 0.3152, 0.5738], ["S", "1a", 0.7643, 0.5217, 0.6827], ["S", "1a", 0.8539, 0.0209, 0.6361]], "relaxed_in": "r²SCAN+rVV10", "starting_structure": "a measured one from the Crystallography Open Database"}, "values": {"sites": {"C1": {"Vzz_1e21_V_per_m2": 2.7, "asymmetry": 0.12}, "C2": {"Vzz_1e21_V_per_m2": 2.78, "asymmetry": 0.05}, "C3": {"Vzz_1e21_V_per_m2": 2.65, "asymmetry": 0.14}, "C4": {"Vzz_1e21_V_per_m2": 2.67, "asymmetry": 0.23}, "C5": {"Vzz_1e21_V_per_m2": 2.74, "asymmetry": 0.3}, "C6": {"Vzz_1e21_V_per_m2": -2.47, "asymmetry": 0.09}, "C7": {"Vzz_1e21_V_per_m2": -1.77, "asymmetry": 0.53}, "C8": {"Vzz_1e21_V_per_m2": 1.93, "asymmetry": 0.77}, "C9": {"Vzz_1e21_V_per_m2": 3.05, "asymmetry": 0.28}, "C10": {"Vzz_1e21_V_per_m2": 2.41, "asymmetry": 0.25}, "C11": {"Vzz_1e21_V_per_m2": 2.86, "asymmetry": 0.3}, "C12": {"Vzz_1e21_V_per_m2": 2.82, "asymmetry": 0.18}, "C13": {"Vzz_1e21_V_per_m2": 2.72, "asymmetry": 0.23}, "C14": {"Vzz_1e21_V_per_m2": 2.34, "asymmetry": 0.1}, "C15": {"Vzz_1e21_V_per_m2": 2.73, "asymmetry": 0.22}, "C16": {"Vzz_1e21_V_per_m2": 2.69, "asymmetry": 0.14}, "C17": {"Vzz_1e21_V_per_m2": 2.76, "asymmetry": 0.28}, "C18": {"Vzz_1e21_V_per_m2": 2.82, "asymmetry": 0.19}, "C19": {"Vzz_1e21_V_per_m2": 2.7, "asymmetry": 0.13}, "C20": {"Vzz_1e21_V_per_m2": 2.31, "asymmetry": 0.12}, "C21": {"Vzz_1e21_V_per_m2": 1.88, "asymmetry": 0.55}, "C22": {"Vzz_1e21_V_per_m2": -1.89, "asymmetry": 0.32}, "C23": {"Vzz_1e21_V_per_m2": -2.57, "asymmetry": 0.05}, "C24": {"Vzz_1e21_V_per_m2": 2.64, "asymmetry": 0.11}, "C25": {"Vzz_1e21_V_per_m2": 2.79, "asymmetry": 0.28}, "C26": {"Vzz_1e21_V_per_m2": 3.0, "asymmetry": 0.28}, "C27": {"Vzz_1e21_V_per_m2": 2.67, "asymmetry": 0.13}, "C28": {"Vzz_1e21_V_per_m2": 2.68, "asymmetry": 0.23}, "C29": {"Vzz_1e21_V_per_m2": -2.47, "asymmetry": 0.07}, "C30": {"Vzz_1e21_V_per_m2": -1.74, "asymmetry": 0.54}, "C31": {"Vzz_1e21_V_per_m2": 1.92, "asymmetry": 0.76}, "C32": {"Vzz_1e21_V_per_m2": 2.5, "asymmetry": 0.23}, "C33": {"Vzz_1e21_V_per_m2": 2.74, "asymmetry": 0.35}, "C34": {"Vzz_1e21_V_per_m2": 2.82, "asymmetry": 0.23}, "C35": {"Vzz_1e21_V_per_m2": 2.83, "asymmetry": 0.18}, "C36": {"Vzz_1e21_V_per_m2": 2.64, "asymmetry": 0.17}, "C37": {"Vzz_1e21_V_per_m2": 2.69, "asymmetry": 0.22}, "C38": {"Vzz_1e21_V_per_m2": 2.41, "asymmetry": 0.06}, "C39": {"Vzz_1e21_V_per_m2": 2.29, "asymmetry": 0.12}, "C40": {"Vzz_1e21_V_per_m2": 2.9, "asymmetry": 0.23}, "C41": {"Vzz_1e21_V_per_m2": 1.86, "asymmetry": 0.57}, "C42": {"Vzz_1e21_V_per_m2": -2.56, "asymmetry": 0.05}, "C43": {"Vzz_1e21_V_per_m2": -1.9, "asymmetry": 0.31}, "C44": {"Vzz_1e21_V_per_m2": 2.81, "asymmetry": 0.18}, "H1": {"Vzz_1e21_V_per_m2": 2.87, "asymmetry": 0.07, "isotope": "2H", "quadrupole_coupling_size_MHz": 0.198, "highest_NQR_line_MHz": 0.152}, "H2": {"Vzz_1e21_V_per_m2": 2.82, "asymmetry": 0.07, "isotope": "2H", "quadrupole_coupling_size_MHz": 0.195, "highest_NQR_line_MHz": 0.15}, "H3": {"Vzz_1e21_V_per_m2": 2.81, "asymmetry": 0.07, "isotope": "2H", "quadrupole_coupling_size_MHz": 0.194, "highest_NQR_line_MHz": 0.149}, "H4": {"Vzz_1e21_V_per_m2": 2.85, "asymmetry": 0.06, "isotope": "2H", "quadrupole_coupling_size_MHz": 0.197, "highest_NQR_line_MHz": 0.151}, "H5": {"Vzz_1e21_V_per_m2": 2.92, "asymmetry": 0.06, "isotope": "2H", "quadrupole_coupling_size_MHz": 0.201, "highest_NQR_line_MHz": 0.154}, "H6": {"Vzz_1e21_V_per_m2": 2.9, "asymmetry": 0.06, "isotope": "2H", "quadrupole_coupling_size_MHz": 0.2, "highest_NQR_line_MHz": 0.153}, "H7": {"Vzz_1e21_V_per_m2": 2.83, "asymmetry": 0.06, "isotope": "2H", "quadrupole_coupling_size_MHz": 0.195, "highest_NQR_line_MHz": 0.15}, "H8": {"Vzz_1e21_V_per_m2": 2.87, "asymmetry": 0.07, "isotope": "2H", "quadrupole_coupling_size_MHz": 0.198, "highest_NQR_line_MHz": 0.152}, "H9": {"Vzz_1e21_V_per_m2": 2.82, "asymmetry": 0.08, "isotope": "2H", "quadrupole_coupling_size_MHz": 0.195, "highest_NQR_line_MHz": 0.15}, "H10": {"Vzz_1e21_V_per_m2": 2.88, "asymmetry": 0.06, "isotope": "2H", "quadrupole_coupling_size_MHz": 0.199, "highest_NQR_line_MHz": 0.152}, "H11": {"Vzz_1e21_V_per_m2": 2.83, "asymmetry": 0.08, "isotope": "2H", "quadrupole_coupling_size_MHz": 0.196, "highest_NQR_line_MHz": 0.151}, "H12": {"Vzz_1e21_V_per_m2": 2.82, "asymmetry": 0.08, "isotope": "2H", "quadrupole_coupling_size_MHz": 0.195, "highest_NQR_line_MHz": 0.15}, "H13": {"Vzz_1e21_V_per_m2": 2.89, "asymmetry": 0.06, "isotope": "2H", "quadrupole_coupling_size_MHz": 0.2, "highest_NQR_line_MHz": 0.153}, "H14": {"Vzz_1e21_V_per_m2": 2.81, "asymmetry": 0.07, "isotope": "2H", "quadrupole_coupling_size_MHz": 0.194, "highest_NQR_line_MHz": 0.149}, "H15": {"Vzz_1e21_V_per_m2": 2.86, "asymmetry": 0.07, "isotope": "2H", "quadrupole_coupling_size_MHz": 0.198, "highest_NQR_line_MHz": 0.152}, "H16": {"Vzz_1e21_V_per_m2": 2.83, "asymmetry": 0.06, "isotope": "2H", "quadrupole_coupling_size_MHz": 0.196, "highest_NQR_line_MHz": 0.15}, "H17": {"Vzz_1e21_V_per_m2": 2.91, "asymmetry": 0.07, "isotope": "2H", "quadrupole_coupling_size_MHz": 0.201, "highest_NQR_line_MHz": 0.154}, "H18": {"Vzz_1e21_V_per_m2": 2.93, "asymmetry": 0.06, "isotope": "2H", "quadrupole_coupling_size_MHz": 0.202, "highest_NQR_line_MHz": 0.155}, "H19": {"Vzz_1e21_V_per_m2": 2.83, "asymmetry": 0.06, "isotope": "2H", "quadrupole_coupling_size_MHz": 0.196, "highest_NQR_line_MHz": 0.15}, "H20": {"Vzz_1e21_V_per_m2": 2.82, "asymmetry": 0.08, "isotope": "2H", "quadrupole_coupling_size_MHz": 0.195, "highest_NQR_line_MHz": 0.15}, "H21": {"Vzz_1e21_V_per_m2": 2.84, "asymmetry": 0.07, "isotope": "2H", "quadrupole_coupling_size_MHz": 0.196, "highest_NQR_line_MHz": 0.151}, "H22": {"Vzz_1e21_V_per_m2": 2.89, "asymmetry": 0.06, "isotope": "2H", "quadrupole_coupling_size_MHz": 0.199, "highest_NQR_line_MHz": 0.153}, "H23": {"Vzz_1e21_V_per_m2": 2.81, "asymmetry": 0.08, "isotope": "2H", "quadrupole_coupling_size_MHz": 0.194, "highest_NQR_line_MHz": 0.149}, "H24": {"Vzz_1e21_V_per_m2": 2.82, "asymmetry": 0.08, "isotope": "2H", "quadrupole_coupling_size_MHz": 0.195, "highest_NQR_line_MHz": 0.15}, "S1": {"Vzz_1e21_V_per_m2": -19.3, "asymmetry": 0.98, "isotope": "33S", "quadrupole_coupling_size_MHz": 32.4, "highest_NQR_line_MHz": 18.7}, "S2": {"Vzz_1e21_V_per_m2": 18.5, "asymmetry": 0.89, "Vzz_axis": "at 44° to its shortest bond (to C)", "isotope": "33S", "quadrupole_coupling_size_MHz": 31.1, "highest_NQR_line_MHz": 17.5}, "S3": {"Vzz_1e21_V_per_m2": -19.3, "asymmetry": 0.99, "isotope": "33S", "quadrupole_coupling_size_MHz": 32.3, "highest_NQR_line_MHz": 18.6}, "S4": {"Vzz_1e21_V_per_m2": 18.6, "asymmetry": 0.89, "Vzz_axis": "along c", "isotope": "33S", "quadrupole_coupling_size_MHz": 31.1, "highest_NQR_line_MHz": 17.5}}}, "ground_state": {"method": "r²SCAN+rVV10", "program": "dft", "energy_above_hull_meV_per_atom": 159, "magnetic_order": "none"}, "notes_on_the_results": {"notes": ["By Löwdin's projections, S1's p orbital along the axis of Vzz holds 1.71 electrons, and the two across it 1.15 each on average; S3's p orbital along the axis of Vzz holds 1.72 electrons, and the two across it 1.15 each on average; S4's p orbital along the axis of Vzz holds 0.95 electrons, and the two across it 1.52 each on average. These counts move charge from anions to cations, so they compare only between sites with like neighbours, and to about 0.03 electron. In our tests such counts followed large changes of a gradient, but not always those of about 10%.", "Where the asymmetry is near 1, Vzz's sign and axis say little.", "The remaining notes are on the crystal's structure and ground state.", "In our tests on crystals of molecules, so narrow a gap in r²SCAN+rVV10 was typically 25 to 40% narrower than HSE06's, which may itself be too narrow."]}, "run_times": {"this_property": ["r²SCAN+rVV10 single point with electric field gradients (72 atoms, 60 k-points): 39 s on 16 vCPUs (AMD EPYC).", "r²SCAN+rVV10 single point (72 atoms, 60 k-points): 75 s on 16 vCPUs (AMD EPYC).", "Together these used 30 vCPU-minutes."]}}